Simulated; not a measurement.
{"formula": "BeCdSn2P4", "space_group": "I-4", "property": "relaxed structure and formation energy", "method": {"name": "r²SCAN", "program": "dft", "known_error": "On compounds other than oxides and halides in our tests, it missed measured formation enthalpies by 0.06 eV per atom and volumes by 1.6% on average. Its competing phases and elements may have used one too. Put on one zero, their energies agreed within 0.13 meV per atom in nine of ten, but about one magnetic run in fifty ended in another state."}, "notes": ["A learned potential took the relaxation's first steps, and DFT finished it. No distortion of lower symmetry was looked for, except any that an order of spins or orbitals brings, so the crystal may be unstable against one.", "The values with spin–orbit coupling rest on a further run, with no atom moved. All the others leave it out.", "The hull is built from a list of measured and predicted phases of these elements, in the same method. Most of those were relaxed by a learned potential and then loosely by DFT, which in a few left the potential's cell as it was.", "A label such as Sn1 counts that element's sites, in the structure's order.", "Our list of phases has no other structure of this formula, so none was compared.", "The gap in r²SCAN is typically 20 to 30% too narrow, by our tests."], "values": {"formation_energy_eV_per_atom": -0.212, "energy_above_hull_meV_per_atom": 28, "cohesive_energy_eV_per_atom": 3.33, "band_gap_eV": 1.17, "gap_is_direct": false, "least_direct_gap_eV": 1.18, "density_g_per_cm3": 4.44, "volume_Å3_per_atom": 22.55, "magnetic_order": "none", "formation_energy_with_spin_orbit_eV_per_atom": -0.21, "band_gap_with_spin_orbit_eV": 1.14, "least_direct_gap_with_spin_orbit_eV": 1.16, "dimensions_of_bonding": 3, "is_polar": false, "nearest_neighbours_Å": {"Be–P": 2.22, "Sn–P": 2.51, "Cd–P": 2.54}, "neighbours": {"Be": "4 P at 2.22 Å [BeP₄ tetrahedron]", "Cd": "4 P at 2.54 Å [CdP₄ tetrahedron, angles 105 to 112°]", "Sn1": "4 P at 2.54 Å [SnP₄ tetrahedron, angles 105 to 119°]", "Sn2": "4 P at 2.51 Å [SnP₄ tetrahedron, angles 104 to 112°]", "P": "1 Be at 2.22 Å, 2 Sn at 2.51 and 2.54 Å and 1 Cd at 2.54 Å"}, "shortest_distances_of_other_pairs_Å": {"Be–Sn": 3.99, "Cd–Sn": 3.99, "Be–Cd": 4.0, "Sn–Sn": 4.0}, "lowest_mixture_of_other_formulas": [{"formula": "CdSnP2", "space_group": "I-42d", "share_of_atoms": 0.5, "formation_energy_eV_per_atom": -0.179, "structure_is_from": "the Materials Project"}, {"formula": "BeP2", "space_group": "C2/c", "share_of_atoms": 0.375, "formation_energy_eV_per_atom": -0.401, "structure_is_from": "the Materials Project"}, {"formula": "Sn", "share_of_atoms": 0.125}], "energy_above_that_mixture_meV_per_atom": 28}, "structure": {"cell": {"a": 5.638, "c": 11.347}, "sites": [["Be", "2a", 0, 0, 0], ["Cd", "2c", 0, 0.5, 0.25], ["Sn", "2b", 0, 0, 0.5], ["Sn", "2d", 0, 0.5, 0.75], ["P", "8g", 0.2232, 0.2279, 0.8858]], "relaxed_in": "r²SCAN", "before_relaxation": {"source": "a calculated one from the Open Quantum Materials Database", "space_group": "I-4", "cell": {"a": 5.665, "c": 11.407}, "sites": [["Be", "2a", 0, 0, 0], ["Cd", "2c", 0, 0.5, 0.25], ["Sn", "2b", 0, 0, 0.5], ["Sn", "2d", 0, 0.5, 0.75], ["P", "8g", 0.2217, 0.2257, 0.8864]]}}, "notes_on_the_results": {"notes": ["Through its 4 P, Be shares corners with 4 Cd and 8 Sn. Through its 4 P, Cd shares corners with 4 Be and 8 Sn. Through its 4 P, each Sn shares corners with 4 Be, 4 Cd and 4 Sn (Sn–P–Sn 105°).", "The formation energy is relative to hcp Be, hcp Cd, grey Sn and black P (measured enthalpies usually start from red P or else from white P, which lies higher).", "No moments survive from a start with parallel spins.", "The band gap is indirect, from Γ to the zone-boundary point k = (0.5, 0.5, 0). The least direct gap lies at Γ. Here k is in the reciprocal axes of the conventional cell."]}, "run_times": {"relaxation_and_ground_state": ["The learned potential PET-MAD, first guess at the structure, which DFT may not use (8 atoms): 13 s on 4 vCPUs (AMD EPYC).", "r²SCAN single point, 3 runs (8 atoms): from 6 s (32 k-points) to 10 s (200 k-points) on 4 vCPUs (AMD EPYC), summing to 26 s.", "r²SCAN relaxation (8 atoms, 4×4×4 k-mesh, 4 steps): 11 s on 4 vCPUs (AMD EPYC).", "r²SCAN single point with band energies, 2 runs (8 atoms, 4×4×4 k-mesh): 9 s (bands at 19 k-points) and 11 s (bands at 49 k-points) on 4 vCPUs (AMD EPYC).", "r²SCAN+SOC single point with band energies (8 atoms, 32 k-points, bands at 8 k-points): 16 s on 4 vCPUs (AMD EPYC).", "Together these used 5.7 vCPU-minutes."]}}